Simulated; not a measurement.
{"formula": "Sr3Cr2MoO9", "space_group": "P-3m1", "property": "magnetic ground state among collinear orders", "method": {"name": "r²SCAN+U (U = 1 eV on Cr and 2.7 eV on Mo)", "program": "dft", "known_error": "On oxides and halides with a U in our tests, it told rightly whether a magnet has a net moment or is an antiferromagnet in 158 of 184, missed measured ordered moments by 0.3 μB on average, and gave an order to 10 of 11 that really have none. Its competing phases and elements may have used one too. Put on one zero, their energies agreed within 0.13 meV per atom in nine of ten, but about one magnetic run in fifty ended in another state."}, "notes": ["The moments are spins alone, and a site's is that within a sphere whose radius is about 0.4 of its atom's shortest bond.", "In our tests on oxides, the gap in r²SCAN with a U missed measured ones by 0.5 eV on average, and was about as often too wide as too narrow."], "caution": "Some of these results are doubtful; see the notes after them.", "values": {"magnetic_order": "antiferromagnetic", "kind_of_order_is_decided_in_this_method": true, "net_moment_μB_per_formula_unit": 0.0, "site_moments_μB": {"Cr": [2.27, -2.27]}, "list_of_orders": [{"order": "the ground state's order (spins opposed in all of the Cr–Cr pairs at 3.88 Å and all at 5.57 Å)", "energy_meV_per_magnetic_atom": -113}, {"order": "spins opposed in all of the Cr–Cr pairs at 3.88 Å and none at 5.57 Å", "energy_meV_per_magnetic_atom": -101}, {"order": "spins opposed in 2/3 of the Cr–Cr pairs at 3.88 Å and 2/3 at 5.57 Å", "energy_meV_per_magnetic_atom": -87}, {"order": "spins opposed in 2/3 of the Cr–Cr pairs at 3.88 Å and 1/3 at 5.57 Å", "energy_meV_per_magnetic_atom": -82}, {"order": "parallel spins", "energy_meV_per_magnetic_atom": 0}]}, "structure": {"cell": {"a": 5.507, "c": 6.773}, "sites": [["Sr", "1a", 0, 0, 0], ["Sr", "2d", "1/3", "2/3", 0.3117], ["Cr", "2d", "1/3", "2/3", 0.8397], ["Mo", "1b", 0, 0, 0.5], ["O", "3e", 0.5, 0, 0], ["O", "6i", 0.1638, 0.8362, 0.6627]], "relaxed_in": "r²SCAN+U (U = 1 eV on Cr and 2.7 eV on Mo)", "starting_structure": "a calculated one from the Alexandria database"}, "ground_state": {"method": "r²SCAN+U", "program": "dft", "energy_above_hull_meV_per_atom": 0}, "notes_on_the_results": {"notes": ["By their coarse meshes of k-points, the list's energies can be several meV off.", "Spins are opposed in all of the Cr–Cr pairs at 3.85 Å and in none at 5.51 Å. The spins form alternating (001) layers, 2.2 to 4.6 Å apart. The pairs that O bridges at over 140° are Cr–O–Cr at 3.85 Å (180°), all opposed.", "This is the lowest state found from nine collinear starts. The list's distances and energies, per Cr, are from rougher runs with fewer k-points, on the structure relaxed from parallel spins. With the two compared states relaxed and with the full k-points, this state lies 117 meV per Cr below parallel spins. The list leaves out further states, from −53 up."]}}